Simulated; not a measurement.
{"formula": "YMg2Zn2", "space_group": "I4/mmm", "property": "electric field gradients and quadrupole couplings", "method": {"name": "r²SCAN", "program": "dft", "known_error": "In our tests on 74 crystals, 83 quadrupole couplings of various elements lay typically 10% from the measured ones, and within 25% four times in five, though small ones can be far off."}, "notes": ["The gradients are for atoms at rest. Vzz is the tensor's principal value of largest size. A coupling is the size of eQVzz/h, for the isotope's tabulated quadrupole moment Q (Stone, IAEA, INDC(NDS)-0833, 2021)."], "caution": "Some of these results are doubtful; see the notes after them.", "structure": {"cell": {"a": 4.172, "c": 12.03}, "sites": [["Y", "2a", 0, 0, 0], ["Mg", "4d", 0, 0.5, 0.25], ["Zn", "4e", 0, 0, 0.3998]], "relaxed_in": "r²SCAN", "starting_structure": "a calculated one from the Alexandria database"}, "values": {"sites": {"Y": {"Vzz_1e21_V_per_m2": 4.23, "asymmetry": 0.0}, "Mg": {"Vzz_1e21_V_per_m2": -0.84, "asymmetry": 0.0, "isotope": "25Mg", "quadrupole_coupling_size_MHz": 4.03, "highest_NQR_line_MHz": 1.21}, "Zn": {"Vzz_1e21_V_per_m2": -2.33, "asymmetry": 0.0, "Vzz_axis": "along c (towards a neighbouring Zn)", "isotope": "67Zn", "quadrupole_coupling_size_MHz": 6.87, "highest_NQR_line_MHz": 2.06}}}, "ground_state": {"method": "r²SCAN", "program": "dft", "energy_above_hull_meV_per_atom": 50, "magnetic_order": "none"}, "notes_on_the_results": {"notes": ["At Y and Mg, a coarser mesh of k-points may change the gradient by up to a quarter, or by 0.04 × 10²¹ V/m² where it is small."]}, "run_times": {"this_property": ["r²SCAN single point with electric field gradients, 2 runs (5 atoms): 28 s (1,944 k-points) and 51 s (4,000 k-points) on 4 vCPUs (Intel Xeon)."]}}